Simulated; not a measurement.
{"material": "amorphous Ge₄₉S₅₁", "nominal_atomic_percent": {"Ge": 49.0, "S": 51.0}, "how_its_cells_were_made": "A learned potential (a NEP) cooled 6 melts of about 100 atoms (starting temperature 1200 K) at 0.7 K/ps, under 0.3 GPa, and another, PET-MAD, annealed them. VASP, in r²SCAN+rVV10 without spin, then relaxed each glass's atoms and volume at 0 K. The melts were cooled under a load, which was chosen to bring six trial glasses near their measured densities. So fast a quench leaves more disorder than a real glass has, and the composition may really crystallise or unmix.", "cell": "Number 2 of 6. One cell's values scatter about the glass's.", "atoms_in_the_cell": {"Ge": 49, "S": 51}, "structure": {"method": "A learned potential's quench, last relaxed in r²SCAN+rVV10 by our DFT code.", "cubic_cell_side_angstrom": 13.307, "positions_angstrom": {"Ge": [[5.57, 2.75, 11.25], [12.78, 12.94, 8.88], [5.21, 4.01, 3.85], [0.72, 10.91, 9.72], [6.1, 7.33, 1.54], [3.68, 0.23, 3.68], [0.96, 9.14, 6.44], [4.97, 7.16, 8.04], [1.48, 5.12, 10.9], [3.38, 2.59, 2.78], [9.31, 3.99, 12.52], [7.97, 5.69, 9.0], [2.83, 1.46, 11.54], [0.05, 4.15, 8.63], [9.88, 11.02, 3.18], [3.61, 11.25, 12.02], [5.48, 13.13, 0.71], [9.19, 13.26, 5.94], [4.09, 10.97, 7.64], [12.94, 8.77, 2.11], [7.43, 6.78, 4.84], [8.22, 1.61, 9.7], [12.2, 5.29, 2.52], [4.72, 6.8, 11.56], [12.96, 0.31, 12.85], [12.88, 10.13, 11.8], [7.88, 1.35, 2.54], [13.01, 7.49, 12.25], [1.61, 12.21, 4.45], [5.17, 9.23, 11.6], [2.14, 2.5, 0.53], [6.4, 5.14, 10.87], [5.42, 12.18, 5.05], [10.68, 9.75, 6.51], [7.57, 10.69, 4.05], [4.45, 9.39, 5.6], [10.06, 4.46, 9.36], [8.65, 5.17, 2.45], [3.32, 8.81, 3.38], [0.11, 1.77, 7.69], [12.49, 13.03, 5.03], [10.79, 12.7, 10.4], [2.52, 3.37, 6.06], [7.97, 9.62, 9.59], [2.36, 6.4, 3.83], [8.31, 11.56, 12.82], [2.37, 6.17, 1.25], [9.12, 8.2, 1.02], [9.84, 3.99, 6.02]], "S": [[7.43, 9.34, 12.05], [4.43, 5.76, 0.29], [4.71, 9.21, 1.66], [10.13, 10.41, 0.97], [11.37, 5.19, 7.68], [8.66, 12.75, 9.6], [3.1, 7.87, 6.72], [7.46, 3.5, 3.79], [8.11, 2.14, 11.91], [1.48, 8.11, 0.39], [6.39, 8.36, 6.3], [11.16, 4.34, 11.32], [0.09, 7.07, 3.7], [5.55, 9.23, 9.26], [7.76, 4.95, 6.9], [0.16, 11.56, 0.15], [1.11, 4.6, 0.18], [4.73, 3.73, 6.04], [9.0, 7.67, 8.97], [1.46, 5.04, 7.07], [8.63, 10.95, 6.24], [9.99, 2.34, 8.59], [3.51, 12.62, 1.56], [10.33, 5.58, 4.08], [11.41, 9.79, 4.23], [1.84, 11.39, 6.58], [5.29, 6.3, 3.64], [1.6, 10.33, 3.16], [8.0, 8.54, 3.22], [2.87, 6.99, 10.36], [12.27, 1.83, 5.74], [1.61, 3.3, 4.03], [7.11, 0.47, 4.74], [10.78, 0.48, 12.41], [7.96, 5.74, 12.44], [2.28, 1.42, 7.11], [11.41, 7.03, 0.84], [11.79, 11.92, 6.94], [10.81, 10.5, 10.87], [0.24, 1.46, 1.35], [7.12, 11.92, 1.56], [10.6, 13.19, 3.72], [5.24, 12.83, 7.24], [5.56, 12.62, 11.85], [3.06, 3.44, 10.37], [5.96, 1.91, 1.27], [0.3, 9.03, 8.65], [0.51, 1.2, 11.01], [6.22, 2.15, 9.03], [2.94, 11.56, 9.71], [9.93, 3.53, 1.28]]}}, "density": {"method": "The volume that VASP's r²SCAN+rVV10 gave after the learned potential's quench.", "known_error": "It was about 4% under the measured density in 32 chalcogenide glasses and films.", "g_per_cm3": 3.66}, "thermal_conductivity": {"method": "Calculated by the harmonic theory of Allen and Feldman, in r²SCAN+rVV10 without spin, by our plane-wave PAW DFT code. That relaxed the cell's atoms again at its volume, to 0.003 eV/Å, and found its force constants by perturbation theory, at 300 eV and Γ. They were interpolated to 4×4×4 wavevectors, with the long-ranged forces of the Born charges. A mode's diffusivity sums its couplings to the others by the heat flux, and we gave that sum's delta function a Gaussian's standard deviation of 0.55 meV, which is four spacings of the lower half of the modes. The modes have Bose–Einstein statistics, and the structure is frozen at every temperature. Anharmonicity, the long free paths of sound waves, any electrons' heat and a film's interfaces are left out.", "known_error": "It usually reads low, and it failed its check on changes. For about 35 chalcogenide glasses and films at room temperature, it gave a median of about 0.75 of the measured value, and 0.6 to 1.15 for eight in ten. Most bulk selenides read about 0.7, as did Ge₂Sb₂Te₅, the best-measured film, while one laboratory's films and two Te-rich glasses mostly read high. It followed the changes among bulk Ge–Ga–Se glasses, but among like tellurides it did worse than assuming none. Other temperatures are unchecked, and many such glasses soften or crystallise below 600 K.", "at_300_k_w_per_m_k": 0.265, "along_x_y_and_z_at_300_k_w_per_m_k": [0.282, 0.245, 0.267], "by_temperature_w_per_m_k": {"100 K": 0.213, "150 K": 0.24, "200 K": 0.253, "250 K": 0.26, "300 K": 0.265, "400 K": 0.269, "500 K": 0.271, "600 K": 0.273}}, "dielectric_response": {"method": "Perturbation theory in r²SCAN+rVV10 by our DFT code, on one shifted k-point, with the ions' part from the harmonic modes at Γ. One soft mode can dominate that part in a cell.", "known_error": "These weren't checked against measurements, and defect levels in a quenched cell's gap can inflate them. In 99 chalcogenide cells the electronic constant was a median 6% above that of a method in VASP, and the static one 9%. In this cell, the program warned that the k-points may be too few for this response.", "electronic_dielectric_constant": 10.4, "static_dielectric_constant": 24.7, "mean_born_charges_e": {"Ge": 2.25, "S": -2.16}}, "run_times": ["r²SCAN+rVV10 relaxation, perturbation theory with a field and Allen–Feldman sums in our DFT code (100 atoms): 561 s on 16 vCPUs (AMD EPYC)."]}